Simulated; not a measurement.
{"formula": "CaSi", "space_group": "Pnma", "property": "optical response and colour of a metal", "method": {"name": "r²SCAN", "program": "dft", "known_error": "In our tests on 21 metals, its reflectance near 633 nm missed the measured one by 4 percentage points in the median, but by 19 to 28 in copper, TiN and AuAl₂, and in an earlier test by 38 in VN."}, "notes": ["The spectrum is that of independent particles, without local fields or spin–orbit coupling. The free electrons' damping isn't calculated, but taken as 0.1 eV. The transitions between bands are smeared by 0.1 eV, and their lifetimes, which would smooth peaks and dips, are left out.", "A reflectance is a flat surface's at normal incidence, and the colour is that of its mirror reflection in daylight. They and ε are means over polarisations. The film is free-standing and has that mean ε, and the sunlight is AM1.5G. The sphere is far smaller than the wavelength, and a value for a range is a mean over photon energy. The dip is the lowest clear local minimum from 390 to 750 nm, and its place is only rough.", "The lowest plasmon is taken as the first energy at which ε₁ rises through zero with an ε₂ under 2, or under 5 if that zero is sharp. The strongest peak of energy loss can lie far higher. Over 8 eV ε₁ often grazes zero, so the plasmon can be many eV wide, and another zero could have counted. Its energy hasn't been tested against measurement."], "values": {"unscreened_plasma_energy_of_free_electrons_eV": 2.21, "least_unscreened_plasma_energy_over_polarisations_eV": 1.64, "polarisation_of_plasmon_and_onset": "along b", "lowest_plasmon_eV": 13.05, "interband_onset_eV": 0.41, "reflectance_percent": {"450 nm": 35, "550 nm": 48, "633 nm": 40, "650 nm": 38}, "permittivity_at_633_nm": {"ε1": 16, "ε2": 9.3}, "dip_in_reflectance": {"wavelength_nm": 450, "reflectance_percent": 35}, "interband_ε2": {"0.5 eV": 5.7, "0.75 eV": 10, "1 eV": 12, "1.25 eV": 10, "1.5 eV": 7.1, "2 eV": 11, "3 eV": 11, "5 eV": 6.8}, "colour_CIELAB": {"L*": 73, "a*": -8, "b*": 10, "C*": 13}, "sunlight_absorbed_by_an_opaque_piece_percent": 61, "daylight_through_a_10_nm_film_percent": 26, "width_of_hyperbolic_range_eV": 0.07, "absorption_of_a_small_sphere_in_water_um2_per_um3": {"400 to 700 nm": 12, "700 to 1350 nm": 5.5}, "mean_interband_ε2_from_800_to_2500_nm": 9.7}, "structure": {"cell": {"a": 8.4, "b": 3.899, "c": 5.786}, "sites": [["Ca", "4c", 0.1801, 0.25, 0.1115], ["Si", "4c", 0.0372, 0.25, 0.6127]], "relaxed_in": "r²SCAN", "starting_structure": "a calculated one from the Alexandria database"}, "ground_state": {"method": "r²SCAN", "program": "dft", "energy_above_hull_meV_per_atom": 10, "magnetic_order": "none"}, "notes_on_the_results": {"notes": ["The free electrons' plasma energy is 2.21 eV (2.2 along a, 2.6 along b and 1.6 along c). The plasmon is given for light polarised along b, where the crystal conducts best. That polarisation's ε₁ first rises through zero at 0.56 eV, but with an ε₂ of 6.6 that is too damped to count as a plasmon. The lowest zero that is sharp, or has little loss, is the plasmon at 13.05 eV.", "Up to 8 eV, the mean ε₂ of the transitions between bands has local peaks of 12 at 1.0 eV, 19 at 2.2 eV and 16 at 3.3 eV. For light polarised along b, the ε₂ of the transitions between bands first reaches 1 at 0.41 eV. A clear window, in which it stays under 1 just above the plasmon, is looked for only where the plasmon lies under 5 eV.", "At 633 nm, by axis, ε is 11 + 9.2i along a, 24 + 12i along b and 13 + 6.9i along c. Depending on the polarisation, it reflects 36% along a, 47% along b and 36% along c, a contrast of 11 points.", "Between 0.5 and 5 eV, a small sphere of it in water absorbs with its most prominent peak at 2.60 eV, where its cross-section for each volume is 19 μm² per μm³ and ε is 1.7 + 9.7i for the polarisation that absorbs most. By 5 eV that cross-section has risen further, to 75. The sphere's plasmon needs ε₁ near −3.5 and a small ε₂.", "From 0.41 eV to 0.48 eV the crystal is hyperbolic: ε₁ is negative for one polarisation and positive for another, and in both larger in size than ε₂. The loss matters least at 0.45 eV, where ε is −1.2 + 14i along a, −12 + 8.7i along b and 10 + 6.9i along c. Its lower end is set by the positive ε₁, and just beyond it ε is 6.2 + 6.7i along c. Its upper end is set by the negative ε₁, and just beyond it ε is −6.9 + 7.5i along b.", "The remaining notes are on the crystal's structure and ground state.", "The crystal lies 10 meV per atom above another structure of this formula, a measured one (COD 1537395) in space group Cmcm."]}, "run_times": {"this_property": ["r²SCAN single point with independent-particle optics (8 atoms, 320 k-points, 160-point k-mesh for the optics, 104 bands, k·p interpolation between the k-points): 50 s on 4 vCPUs (AMD EPYC)."]}}